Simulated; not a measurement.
{"formula": "NaTbO2", "space_group": "I4_1/amd", "property": "lattice thermal conductivity", "of": {"temperature_K": 600}, "method": {"name": "the phonons' Boltzmann equation with three-phonon, four-phonon and isotope scattering, and wave-like tunnelling between branches, on forces from r²SCAN", "program": "Our DFT code, phono3py 4.13 and FourPhonon 1.3, with our own scripts for the force constants", "known_error": "In our test of r²SCAN near 300 K on 7 crystals with such strongly damped phonons, it was typically a factor of 1.4 from the measured value, and mostly too low."}, "notes": ["The crystal is taken as perfectly ordered, and any mixing of its elements on one kind of site, as in a solid solution, would usually lower the conductivity, and greatly if their masses differ widely.", "The conductivity is a mean over directions, for the perfect lattice as it is at 0 K, whether or not that survives to this temperature.", "The force constants were fitted to the forces in 90 randomly displaced supercells, with Born charges found by perturbation theory in our DFT code with r²SCAN.", "The strongest bonds set the cubic forces' share, which says little of a loosely held atom.", "The carriers' medians are weighted by the heat that each mode carries, and that of the free path needn't be the product of the other two. These medians follow whichever modes still carry the heat, so more scattering can raise them.", "Branches are counted from the lowest at each wavevector.", "The phonons' mesh has 1,210 wavevectors, and a listed mode's share of the heat is that of all its equivalent wavevectors together. The modes nearest Γ also stand for the longer waves that the mesh misses, so their shares, and those of the lowest frequencies, depend on the mesh. The four-phonon rates are sampled at random, so the lifetime and share of a mode that is scattered mostly that way can be far off.", "Tunnelling between branches is in the conductivity, and is left out of the shares of the heat and of the medians.", "The 4f levels of Tb, which scatter phonons and hold heat in a real crystal, are left out.", "Wavevectors q are in the reciprocal axes of the conventional cell.", "Our tests of these vibrations against measurement had no crystal with a partly filled 4f shell in the core.", "The remaining notes are on the crystal's structure and ground state.", "Tb is calculated as trivalent, with its 4f electrons held in the core, so their moment and levels are left out. Its PAW file is pslibrary's, regenerated with an added f projector that was set by agreement with VASP.", "Tb's filled 4f level can really lie above the anions' bands, and narrow the gap greatly.", "The gap in r²SCAN is usually too narrow, unless a real 4f level lies inside it."], "caution": "Some of these results are doubtful; see the notes after them.", "values": {"conductivity_W_per_m_K": 3.2, "conductivity_by_axis_W_per_m_K": {"a": 3.3, "b": 3.3, "c": 3.0}, "isotopically_pure_conductivity_W_per_m_K": 3.2, "conductivity_in_100_nm_grains_W_per_m_K": 2.1, "conductivity_by_axis_within_one_100_nm_grain_W_per_m_K": {"a": 2.1, "b": 2.1, "c": 2.1}, "frequency_below_which_heat_is_carried_in_100_nm_grains_cm-1": {"50%": 84, "90%": 326}, "percent_of_heat_by_the_lowest_three_branches_in_100_nm_grains": 54, "lattice_thermal_diffusivity_mm2_per_s": 1.1, "isochoric_heat_capacity_MJ_per_m3_K": 2.88, "heat_carriers": {"median_free_path_nm": 45, "median_speed_km_per_s": 3.0, "median_lifetime_ps": 16, "percent_of_heat_capacity_that_carries_half_the_heat": 0.24}, "frequency_below_which_heat_is_carried_cm-1": {"50%": 47, "90%": 258}, "percent_of_heat_by_frequency_cm-1": {"0 to 50": 55, "50 to 100": 17, "100 to 150": 9, "150 to 200": 3, "200 to 250": 5, "250 to 300": 4, "300 to 350": 3, "over 350": 5}, "percent_of_heat_by_branch": {"1": 11, "2": 52, "3": 9, "4": 2, "5": 2, "6": 1, "7 to 24": 22}, "modes_that_carry_the_most_heat": [{"branch": 2, "at": "q = (1/11, 0, 0)", "equivalent_wavevectors": 4, "frequency_cm-1": 22, "speed_km_per_s": 3.3, "lifetime_ps": 190, "percent_of_heat": 17.2}, {"branch": 2, "at": "q = (1/11, 0, 1/5)", "equivalent_wavevectors": 8, "frequency_cm-1": 30, "speed_km_per_s": 3.2, "lifetime_ps": 56, "percent_of_heat": 8.2}, {"branch": 2, "at": "q = (2/11, 0, 1/5)", "equivalent_wavevectors": 8, "frequency_cm-1": 48, "speed_km_per_s": 3.0, "lifetime_ps": 42, "percent_of_heat": 4.2}, {"branch": 2, "at": "q = (2/11, 0, 0)", "equivalent_wavevectors": 4, "frequency_cm-1": 43, "speed_km_per_s": 3.0, "lifetime_ps": 65, "percent_of_heat": 3.5}, {"branch": 2, "at": "q = (0, 0, 1/5)", "equivalent_wavevectors": 2, "frequency_cm-1": 21, "speed_km_per_s": 3.2, "lifetime_ps": 83, "percent_of_heat": 3.4}, {"branch": 1, "at": "q = (0, 0, 1/5)", "equivalent_wavevectors": 2, "frequency_cm-1": 21, "speed_km_per_s": 3.2, "lifetime_ps": 83, "percent_of_heat": 3.4}, {"branch": 2, "at": "q = (1/11, 0, 2/5)", "equivalent_wavevectors": 8, "frequency_cm-1": 46, "speed_km_per_s": 2.9, "lifetime_ps": 23, "percent_of_heat": 2.1}, {"branch": 1, "at": "q = (1/11, 0, 0)", "equivalent_wavevectors": 4, "frequency_cm-1": 20, "speed_km_per_s": 3.1, "lifetime_ps": 25, "percent_of_heat": 2.0}], "heat_capacity_weighted_anharmonic_linewidth_percent_of_frequency": 7.6, "that_linewidth_without_four_phonon_scattering_percent": 3.8, "cubic_forces_at_classical_thermal_displacements_percent_of_harmonic": 23, "four_phonon_percent_of_heat_carrying_phonons_scattering": 28, "tunnelling_percent_of_conductivity": 15}, "structure": {"origin_choice": 2, "cell": {"a": 4.612, "c": 10.349}, "sites": [["Na", "4a", 0, 0.75, 0.125], ["Tb", "4b", 0, 0.25, 0.375], ["O", "8e", 0, 0.25, 0.1529]], "relaxed_in": "r²SCAN", "starting_structure": "a calculated one from the Materials Project"}, "ground_state": {"method": "r²SCAN", "program": "our DFT code", "energy_above_hull_meV_per_atom": 0, "magnetic_order_without_4f_moments": "none"}, "notes_on_the_results": {"notes": ["The conductivity would be 73% higher without four-phonon scattering, and unchanged in the relaxation-time approximation. The rise without four-phonon scattering is more than those collisions' share suggests, partly since it rests on modes with little other scattering, which are sampled coarsely.", "Our own correction for the longest sound waves, which phono3py's mesh samples poorly, gives 14% of the conductivity.", "The grains' walls are taken to scatter every phonon. The conductivity in grains includes 0.47 W/(m K) of tunnelling, which was calculated again with the walls' scattering added to the modes' widths. The values by axis within one grain include tunnelling.", "Tunnelling isn't calculated again for the mean values without four-phonon scattering and with one isotope of each element, but is held at 0.47 W/(m K).", "By the fitted force constants, the lowest optical mode at Γ is 79 cm⁻¹, moving the atoms mostly along c, with 88% of its kinetic energy on Na; and the lowest mode of the waves that double the cell, at q = (1/2, 0, 1/2), is 68 cm⁻¹, moving the atoms mostly along c, with 66% of its kinetic energy on Tb and 27% on Na. A mode can be low because its atoms are heavy, so these shares needn't show which atom is held most loosely.", "At 600 K its phonons are strongly damped. Heat then also shifts their frequencies, which is left out, and can change the value by a third or more.", "A separate calculation of its harmonic spectrum, by frozen waves, found no imaginary mode at its own wavevectors.", "The remaining notes are on the crystal's structure and ground state.", "Only estimates put some other structures of this formula higher, so one may still be lower. They rest on stored DFT results in VASP's r²SCAN, shifted by a fit to the scale of our DFT code's r²SCAN. Only the shift depends on structures that a learned potential relaxed."]}, "run_times": {"this_property": ["Drawing of randomly displaced supercells: 1 s on 4 vCPUs (AMD EPYC).", "Our DFT code, r²SCAN single point, 94 runs: from 5 s (24 atoms, 2×2×2 k-mesh) to 25 s (40 atoms, 12 k-points) on 4 vCPUs, summing to 18 min.", "Our DFT code, r²SCAN DFPT permittivity and Born charges with their ground state (8 atoms, 75 k-points, 144-point k-mesh for the field's response in a reduced basis, 672-point k-mesh for the sum of the electric susceptibility): 1.7 min on 4 vCPUs (AMD EPYC).", "phono3py and FourPhonon, phonon Boltzmann transport with three-phonon scattering and randomly sampled four-phonon processes, after a fit of force constants to given forces (8 atoms, 1,210 three-phonon q-points): 3.2 min on 16 vCPUs (AMD EPYC).", "Together these used 2.2 vCPU-hours."]}}